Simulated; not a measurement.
{"formula": "YGaAl", "space_group": "Pnma", "property": "relaxed structure and formation energy", "method": {"name": "r²SCAN", "program": "dft", "known_error": "On alloys and other crystals with few anions or none in our tests, it missed measured formation enthalpies by 0.05 eV per atom and volumes by 1.5% on average. Its competing phases and elements may have used any of our builds. Put on one zero, their energies agreed within 0.13 meV per atom in nine of ten, but about one magnetic run in fifty ended in another state."}, "notes": ["A learned potential took the relaxation's first steps, and DFT finished it. No distortion of lower symmetry was looked for, except any that an order of spins or orbitals brings, so the crystal may be unstable against one.", "The hull is built from a list of measured and predicted phases of these elements, in the same method. Most of those were relaxed by a learned potential and then loosely by DFT, which in a few left the potential's cell as it was.", "In our tests the cohesive energies of 22 transition metals missed by 0.4 eV per atom on average, and a compound carries its elements' errors in proportion.", "The states at the Fermi level are averaged over about 0.1 eV.", "The formation energy is relative to hcp Y (ferromagnetic in r²SCAN, unlike the real metal; the moments lower that metal by about 40 meV per Y atom), α-Ga and fcc Al."], "values": {"formation_energy_eV_per_atom": -0.65, "energy_above_hull_meV_per_atom": 28, "cohesive_energy_eV_per_atom": 4.17, "band_gap_eV": 0.0, "states_at_fermi_level_per_eV_per_atom": 0.56, "unenhanced_sommerfeld_coefficient_mJ_per_K2_per_mol_of_atoms": 1.31, "density_g_per_cm3": 5.02, "volume_Å3_per_atom": 20.47, "magnetic_order": "none", "dimensions_of_bonding": 3, "is_polar": false, "nearest_neighbours_Å": {"Ga–Al": 2.58, "Y–Ga": 3.04}, "neighbours": {"Y": "5 Ga (2 at 3.04, 1 at 3.06 and 2 at 3.11 Å), 6 Al at 3.17 to 3.40 Å and 4 Y (2 at 3.67 and 2 at 3.73 Å)", "Ga": "4 Al (2 at 2.58, 1 at 2.71 and 1 at 2.80 Å) and 5 Y (2 at 3.04, 1 at 3.06 and 2 at 3.11 Å)", "Al": "4 Ga (2 at 2.58, 1 at 2.71 and 1 at 2.80 Å), 6 Y at 3.17 to 3.40 Å and 2 Al at 3.41 Å"}, "lowest_mixture_of_other_formulas": [{"formula": "YAl2", "space_group": "Fd-3m", "share_of_atoms": 0.5, "formation_energy_eV_per_atom": -0.581, "structure_is_from": "the Materials Project"}, {"formula": "YGa2", "space_group": "P6/mmm", "share_of_atoms": 0.5, "formation_energy_eV_per_atom": -0.773, "structure_is_from": "the Materials Project"}], "energy_above_that_mixture_meV_per_atom": 28}, "structure": {"cell": {"a": 7.03, "b": 4.231, "c": 8.26}, "sites": [["Y", "4c", 0.0098, 0.25, 0.1855], ["Ga", "4c", 0.2849, 0.25, 0.8982], ["Al", "4c", 0.1693, 0.25, 0.5737]], "relaxed_in": "r²SCAN", "before_relaxation": {"source": "a calculated one from the Alexandria database", "space_group": "Pnma", "cell": {"a": 7.039, "b": 4.268, "c": 8.282}, "sites": [["Y", "4c", 0.0089, 0.25, 0.1866], ["Ga", "4c", 0.286, 0.25, 0.8992], ["Al", "4c", 0.173, 0.25, 0.5761]]}}, "notes_on_the_results": {"notes": ["Another structure of this formula, one built by analogy with a form of TmGaAl, in space group P-6m2, lies 8 meV per atom below the crystal. That structure has a formation energy of −0.658 eV per atom and 21.4 Å³ per atom, and is listed with 3 atoms in its primitive cell. On its own mesh of k-points, that structure's gap is zero in r²SCAN.", "No lower state came from starting with parallel or opposed spins."]}, "run_times": {"relaxation_and_ground_state": ["The learned potential PET-MAD, first guess at the structure, which DFT may not use (12 atoms): 11 s on 4 vCPUs (Intel Xeon).", "r²SCAN single point, 7 runs (12 atoms): from 12 s (54 k-points, spin-polarised) to 53 s (144 k-points, spin-polarised, light settings) on 4 vCPUs, summing to 4.0 min.", "r²SCAN single point, 4 runs: from 9 s (12 atoms, 360 k-points) to 25 s (24 atoms, 72 k-points, spin-polarised, light settings) on 16 vCPUs (Intel Xeon), summing to 70 s.", "r²SCAN relaxation (12 atoms, 168 k-points, 6 steps): 5 s on 16 vCPUs (AMD EPYC).", "r²SCAN single point with band energies (12 atoms, 200 k-points, bands at 186 k-points): 17 s on 16 vCPUs (Intel Xeon).", "Together these used 41 vCPU-minutes."]}}